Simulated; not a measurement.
{"formula": "Rb2LiTiF6", "space_group": "Immm", "property": "band gap and magnetic moments under pressure", "method": {"name": "r²SCAN+U (U = 1.4 eV on Ti), from cells of slightly less and more volume with the shape and atoms relaxed, at 0 K", "program": "dft", "known_error": "In our tests of r²SCAN on nine mostly stiff crystals without moments, the gap's dE/d ln V was on average 1.0 eV from the measured one and its dE/dP 7 meV per GPa, though a soft crystal's error per GPa can be many times that, and those tests say nothing of a magnet's slopes."}, "notes": ["The remaining notes are on the crystal's structure and ground state.", "In our tests on five chlorides and bromides, the gap in r²SCAN with a U was up to 1.5 eV too narrow. We have tested no fluoride, whose gap may be several eV too narrow.", "r²SCAN+U can choose the wrong magnetic order, or give one to a crystal that really has none.", "A U can give moments to a compound with one d electron that really has none, as it does the metal SrVO₃, and VO₂, whose ions really pair.", "With a U, an order of the d orbitals can distort a crystal far more than it really does."], "caution": "Some of these results are doubtful; see the notes after them.", "structure": {"cell": {"a": 5.781, "b": 5.873, "c": 8.274}, "sites": [["Rb", "4i", 0, 0, 0.2517], ["Li", "2b", 0, 0.5, 0.5], ["Ti", "2d", 0.5, 0, 0.5], ["F", "4j", 0.5, 0, 0.2559], ["F", "8n", 0.237, 0.2573, 0]], "relaxed_in": "r²SCAN+U (U = 1.4 eV on Ti)", "starting_structure": "a calculated one from the Materials Project"}, "values": {"gap_slope_with_pressure_meV_per_GPa": -10.7, "gap_slope_with_log_volume_eV": 0.52, "least_direct_gap_slope_with_log_volume_eV": 0.42, "log_moment_slope_with_log_volume": 0.02, "hydrostatic_bulk_modulus_GPa": 48.7}, "ground_state": {"method": "r²SCAN+U", "program": "dft", "energy_above_hull_meV_per_atom": 0, "band_gap_eV": 1.95, "magnetic_order": "ferromagnetic", "kind_of_order_is_decided_in_this_method": false}, "notes_on_the_results": {"notes": ["With 2% less and more volume (steps of 0.02 in ln V), and the shape and atoms relaxed, in the same magnetic order, the pressure changes by +1.03 and −0.92 GPa, which is a bulk modulus of 48.7 GPa. Each 1% of volume changes a by 0.36%, b by 0.37% and c by 0.27%.", "The r²SCAN+U gap changes by −11 meV when squeezed and by +10 meV when stretched, so dE/d ln V is 0.52 eV and dE/dP is −10.7 meV per GPa.", "The least direct gap changes by −9 meV when squeezed and by +8 meV when stretched, so its dE/d ln V is 0.42 eV and its dE/dP is −8.7 meV per GPa.", "The integral of the spin density's size, which is 0.11 μB per atom, changes by −0.04% when squeezed and by +0.03% when stretched, so d ln m/d ln V is 0.02. The net moment doesn't change.", "Its elastic constants didn't settle whether the structure is mechanically stable, and these results are for it with its symmetry kept.", "A slope of under 1 eV in the volume is within the method's error, so even its sign is unsure.", "The remaining notes are on the crystal's structure and ground state.", "The crystal's structure is within 0.1 Å of space group Fm-3m.", "The crystal's relaxation began in space group Fm-3m with 10 atoms in the primitive cell, and didn't keep that symmetry.", "The magnetic order is undecided, since the lowest states are too close to rank with confidence.", "The gap depends on the order: in r²SCAN+U and on the same k-points, another state, with opposed spins and no net moment, has a gap that is 0.07 eV wider."]}, "run_times": {"this_property": ["r²SCAN+U relaxation in a fixed cell, 8 runs (10 atoms, 300 k-points, spin-polarised): from 5 s (1 step) to 20 s (4 steps) on 16 vCPUs, summing to 74 s.", "r²SCAN+U single point with band energies, 3 runs (10 atoms, 300 k-points, bands at 55 k-points, spin-polarised): 7 to 8 s each on 16 vCPUs (AMD EPYC), summing to 23 s.", "Together these used 26 vCPU-minutes."]}}